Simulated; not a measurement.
{"title": "Selective deposition: binding and first reactions of MoCl₅ [molybdenum pentachloride] on bare CoSi₂(111), ending in a Si–Co–Si trilayer", "notation": "A star marks what is bound to the surface.", "series": [{"series": "Selective deposition: MoCl₅ [molybdenum pentachloride] on each surface", "what_changes": "the surface"}, {"series": "Selective deposition: each precursor on bare CoSi₂(111), ending in a Si–Co–Si trilayer", "what_changes": "the precursor"}], "method": {"slab": "The slab was cut from the bulk crystal, with 3 Si–Co–Si trilayers. The lowest is held at the bulk's places. For this record DFT relaxed all but the 27 held atoms of the slab's 81 (Co₂₇Si₅₄), in a periodic cell of 11.26 by 11.26 Å at 120° (1.10 nm²) that is 27.5 Å high.", "dft": "Plane-wave PAW DFT in our DFT code, with a cutoff of 510 eV (around which the plane waves fade out), a 3×3 mesh of k-points shifted from Γ by 0.5 and 0.5 of a step, Gaussian smearing of 0.2 eV and a dipole correction. Each gas is one molecule in a box, at the same cutoff. Structures were converged on r²SCAN+rVV10's own forces, to 0.03 eV/Å unless a doubt says otherwise, by our optimiser, in which a learned potential only chooses the next point. Each energy is then a single point with a search for lower electronic states, magnetic ones included. The values in optB88-vdW, rev-vdW-DF2 and RPBE are such single points on r²SCAN+rVV10's structures, and not those methods' own minima or saddles. RPBE has no dispersion term, so can put a state that dispersion binds, as it does a large adsorbed molecule, far too high.", "search_for_poses": "Poses of the whole molecule were proposed by the learned potential PET-MAD-S 1.6.0 and another learned potential, from 208 starts and by brief heating. DFT relaxed 6 of the lowest. The bound state is the lowest that stayed whole, of those and of the reactions' own starts, and a lower one may exist.", "search_for_reactions": "The sorts of reaction were chosen by rule, from the molecule's groups and the face's sites. Each was searched with the potential PET-MAD (PET-MAD-S 1.6, learned from r²SCAN without spin), with D3(BJ) added, from many docked starts at a few sites of each kind and from the lowest poses, by climbing from half-made bonds and by driving them. DFT followed the likeliest paths of the likeliest sorts, going by their tops and by how firmly their products are held. A product is its own path's, and a lower one may lie at another site. A saddle has a negative curvature in DFT, and was followed down on both sides. No barrier was searched for between the gas, the bound state and a path's own start. A lower path, or another reaction altogether, may exist.", "warnings": "The optimiser's points go through the program's interface for dynamics, which can warn of a trajectory's energy whenever the search jumps to an unrelated structure. A real change of electronic state at a given structure shows against its single point, and is then listed as a doubt.", "states": "All of these are r²SCAN+rVV10's, unless a key names another method. An atom's number is its place in the cell, and a bonded neighbour is any atom within about 1.3 times the sum of the covalent radii, which at a saddle can be a mere contact. Energies count from the surface before the step, with any arriving gas far away. An imaginary wavenumber is from DFT's curvature along a direction that the optimiser's model gave, so its size is a lower limit. Atoms' moments are Hirshfeld's. Where a molecule has no bound empty level, its LUMO is a state of its box. The dipole is the whole cell's, and is positive where its positive end is on top. Lists of vibrations hold the other atoms still, and so can give a smaller imaginary one. Positions are those of the molecule and the atoms that hold it, with the vacuum along +z."}, "known_errors": ["This method's transition states missed our check against measurements: r²SCAN+rVV10 put 18 of 19, mostly of small molecules on silicon and metals, lower against the gas than experiments do, and was off by 0.38 eV on average (76% of their mean size, or 3.7 decades in a rate at 250 °C), and rev-vdW-DF2 by 0.30 eV (59%). A second check judged r²SCAN+rVV10's mean errors by pass marks that we fixed beforehand. Its measurements are mostly of small molecules, and its desorptions mostly of weakly bound ones, near 200 K. The 55 free-energy barriers to desorption from metals were 22% off, mostly too high, which passes, but is no better than guessing one value for all (rev-vdW-DF2 was 30% off, mostly too low, and misses). Without Au and Ag r²SCAN+rVV10's error is 32%, which would miss. The 31 on bare oxides and graphite were 18% off, which passes (rev-vdW-DF2 was 29% off, and misses). The 20 prefactors of desorption were 1.5 decades off, mostly too high, which only just passes, but is no better than guessing one value for all. The 16 free-energy barriers to a first reaction on metals were 26% off, mostly too low, which misses (rev-vdW-DF2 was 26% off, mostly too low, and misses). The 14 free-energy barriers to a layer's decomposition on metals were 51% off, mostly too high, which misses, and is no better than guessing one value for all (rev-vdW-DF2 was 50% off, and misses). The worst was four times too high, in a perfect layer that left its fragments no free site, and 3 more layers gave no value. The 10 chances that a precursor reacts at a collision were 4.2 decades off, too high in 8, which misses, and is no better than guessing one value for all (rev-vdW-DF2 was 4.0 decades off, too high in 8, and misses). About half of those references are our estimates from the dose that saturates a face, whereas the calculation is for its best site. The 12 chances that H₂ or CH₄ reacts at a collision with a metal were 1.6 decades off, too high in 12, which passes (rev-vdW-DF2 was 1.0 decades off, too high in 10, and passes). The 43 full layers' densities were 27% off, which misses. On metals the outcome was right for 42 of 43 molecules that react on heating, and 18 of 27 that leave whole, which misses. Another 5 of its slowest cases hadn't ended. No rate was checked for a precursor of Mo, Ru or Hf, on a native oxide, or for any precursor on a layer.", "In r²SCAN+rVV10, 39 bound states moved by 0.02 eV on average (1% of the binding), and by 0.2 eV at most. The tops of 34 fastest reactions moved by 0.11 eV (11% of the barrier): four were lower by 0.1 to 0.5 eV, and three were higher, the worst by 0.8 and 1.2 eV. Once a slower reaction's top fell by 0.5 eV, which made it the fastest. Both searches share their potentials and their rules for sites, so they can miss the same path.", "Four cases with cobalt's spin, three of them on its oxide, were repeated in VASP as r²SCAN+rVV10 single points. Of their 14 energies, 12 agree within 0.03 eV (by 1% of their mean size, on average). The other two are 0.4 and 1.1 eV higher in VASP (32% and 24%), which kept another spin in the first, and probably another electronic state in the second. Two repeats on the metal didn't finish.", "Outside the rates, energies are electronic ones, extrapolated to no smearing, with no zero-point, thermal or entropy terms and no spin–orbit coupling. They hold for this slab and coverage, and the slab's size wasn't varied for this case.", "The face is one ideal slab, without steps, defects or impurities other than any that its description names, and it carries one such molecule in each cell.", "These are calculated steps on ideal slabs, and no forecast of whether or where a film grows, even where the methods agree. A rule that we built on such steps called 22 of 50 published cases of selective deposition rightly (44%), where always saying “no selectivity” gets 25."], "doubts": ["Some of these results are doubtful; see the notes after them."], "binding": {"value": {"quantity": "adsorption energy, which is negative where it binds. With its sign turned it's the barrier to desorption, if none lies in the way of adsorption", "eV": {"r²SCAN+rVV10": -3.38, "optB88-vdW": -2.33, "rev-vdW-DF2": -2.43, "RPBE": -0.8}, "agreement": "The slab's 3 methods with dispersion agree on the sign, and span 1.05 eV, or 31% of r²SCAN+rVV10's value. RPBE, without dispersion, has the same sign as r²SCAN+rVV10."}, "relaxed_poses_above_the_lowest_in_r²SCAN+rVV10_eV": "0.00 (it reacted), 0.23 (it reacted), 1.62, 1.67, 1.85, 1.90. These are the relaxations' own energies, before any search for a lower magnetic state.", "held_by": "4 bonds between its Cl and the face's Si, 1 bond between its Mo and the face's Si and 2 bonds between its Cl and the face's Co", "shortest_distances_Å": {"its Cl to the face's Si": 2.23, "its Mo to the face's Si": 2.62, "its Cl to the face's Co": 2.43}, "its_most_stretched_bond": "Mo–Cl, by 14%", "states": {"the surface alone": {"bonded_neighbours_Å": {"Si73": "Co65 2.26, Co68 2.26, Co64 2.27, Si56 2.60, Si61 2.60, Si55 2.61", "Si74": "Co66 2.26, Co69 2.26, Co65 2.27, Si57 2.60, Si62 2.60, Si56 2.61"}, "bader_charges_e": {"Si73": 0.41, "Si74": 0.41}, "work_function_eV": 5.33, "dipole_e_Å": -0.06}, "the free molecule": {"bonded_neighbours_Å": {"Mo82": "Cl87 2.22, Cl86 2.24, Cl83 2.24, Cl85 2.31, Cl84 2.31", "Cl83": "Mo82 2.24"}, "bader_charges_e": {"Mo82": 2.08, "Cl83": -0.39}, "moments_muB": {"molecule": 1.0, "Mo82": 0.79}, "homo_lumo_gap_eV": {"r²SCAN+rVV10": 0.49}}, "the bound molecule": {"bonded_neighbours_Å": {"Si73": "Co65 2.16, Co68 2.22, Co64 2.24, Cl87 2.41, Si61 2.48, Si55 2.52, Si56 2.54, Mo82 2.62", "Si74": "Cl83 2.23, Co65 2.27, Co66 2.28, Co69 2.29, Si57 2.58, Si62 2.59, Si56 2.61", "Mo82": "Cl86 2.34, Cl83 2.46, Cl84 2.47, Cl87 2.53, Cl85 2.59, Si73 2.62", "Cl83": "Si74 2.23, Mo82 2.46"}, "bader_charges_e": {"Si73": 0.65, "Si74": 0.82, "Mo82": 1.46, "Cl83": -0.67, "sum over the atoms from the gas": -1.56}, "moments_muB": {"cell": 2.59, "Si73": 0.02, "Si74": 0.0, "Mo82": 2.14, "Cl83": 0.06}, "work_function_eV": 5.68, "dipole_e_Å": -0.3}}, "vibrations": {"method": "r²SCAN+rVV10, harmonic, with imaginary wavenumbers written as negative", "moving_atoms": "Cl5MoSi4", "zero_point_energy_less_the_reactants_eV": 0.04, "wavenumbers_per_cm": [409, 385, 376, 362, 353, 351, 330, 315, 306, 304, 296, 281, 252, 243, 221, 217, 196, 190, 173, 166, 162, 128, 119, 117, 107, 87, 83, 72, 49, 48]}, "positions_Å": "Si56 0.04 10.90 12.10; Si57 -1.88 14.10 12.12; Si62 -3.74 10.82 12.16; Co64 -0.03 6.47 13.08; Co65 -1.84 9.79 12.85; Co66 -3.77 12.99 12.81; Co68 1.86 9.76 13.07; Co69 0.00 13.05 12.79; Si73 -0.06 8.69 13.36; Si74 -1.87 11.95 13.53; Si77 1.83 12.05 13.53; Si79 -3.73 8.70 13.60; Mo82 -1.07 9.68 15.56; Cl83 -1.86 12.00 15.76; Cl84 -3.37 8.81 15.82; Cl85 1.39 10.46 15.35; Cl86 -0.72 9.53 17.87; Cl87 -0.12 7.34 15.35"}, "reactions": [{"sort": "scission of its Mo–Cl bond", "equation": "MoCl₅ → MoCl₄* + Cl*", "reacting_bonds": {"where_the_path's_search_began": "with only the ligand brought to a Si atom bonded to three Co and three Si", "bonds_to_break": ["Mo82–Cl85"], "pairs_that_the_search_drew_together": ["Cl85–Si77"]}, "outcome": "One saddle was found on the path.", "values": [{"quantity": "barrier, from the bound molecule to the highest saddle", "eV": {"r²SCAN+rVV10": 0.12, "optB88-vdW": 0.05, "rev-vdW-DF2": 0.06, "RPBE": 0.06}, "agreement": "The slab's 3 methods with dispersion span 0.07 eV, or 58% of r²SCAN+rVV10's value."}, {"quantity": "energy of the highest saddle, from the reactants apart", "eV": {"r²SCAN+rVV10": -3.26, "optB88-vdW": -2.28, "rev-vdW-DF2": -2.37, "RPBE": -0.75}, "agreement": "The slab's 3 methods with dispersion agree on the sign, and span 0.98 eV, or 30% of r²SCAN+rVV10's value. RPBE, without dispersion, has the same sign as r²SCAN+rVV10."}, {"quantity": "reaction energy with all the products on the surface, from the reactants apart", "eV": {"r²SCAN+rVV10": -3.56, "optB88-vdW": -2.56, "rev-vdW-DF2": -2.64, "RPBE": -0.94}, "agreement": "The slab's 3 methods with dispersion agree on the sign, and span 1.00 eV, or 28% of r²SCAN+rVV10's value. RPBE, without dispersion, has the same sign as r²SCAN+rVV10."}], "notes": ["In the potential, 3 of the 22 paths that were found reached the product with no saddle."], "states": [{"state": "the path's start", "is": "a minimum", "energy_eV": -3.38, "lengths_Å": {"Mo82–Cl85": 2.59, "Cl85–Si77": 2.45}, "bonded_neighbours_Å": {"Si77": "Co72 2.20, Co69 2.21, Co68 2.33, Cl85 2.45, Si60 2.55, Si56 2.56, Si59 2.65", "Mo82": "Cl86 2.34, Cl83 2.45, Cl84 2.47, Cl87 2.54, Cl85 2.59, Si73 2.62", "Cl85": "Co68 2.43, Si77 2.45, Mo82 2.59"}, "bader_charges_e": {"Si77": 0.67, "Mo82": 1.46, "Cl85": -0.57, "sum over the atoms from the gas": -1.56}, "moments_muB": {"cell": 2.58, "Si77": 0.0, "Mo82": 2.14, "Cl85": 0.03}, "work_function_eV": 5.68, "dipole_e_Å": -0.3, "other_bonds_since_the_reactants": "Co64–Cl87, Co68–Cl85, Si73–Mo82, Si73–Cl87, Si74–Cl83 and Si79–Cl84 formed"}, {"state": "the saddle", "is": "a saddle", "energy_eV": -3.26, "lengths_Å": {"Mo82–Cl85": 3.31, "Cl85–Si77": 2.17}, "imaginary_wavenumber_per_cm": 37, "bonded_neighbours_Å": {"Si77": "Cl85 2.17, Co72 2.21, Co69 2.23, Co68 2.33, Si60 2.54, Si56 2.58, Si59 2.61", "Mo82": "Cl86 2.31, Cl84 2.40, Cl83 2.49, Cl87 2.51, Si73 2.47", "Cl85": "Si77 2.17, Co68 2.45"}, "bader_charges_e": {"Si77": 0.92, "Mo82": 1.32, "Cl85": -0.67, "sum over the atoms from the gas": -1.75}, "moments_muB": {"cell": 1.96, "Si77": 0.0, "Mo82": 1.79, "Cl85": 0.0}, "work_function_eV": 5.5, "dipole_e_Å": -0.19, "other_bonds_since_the_reactants": "Co64–Cl87, Co68–Cl85, Si73–Mo82, Si74–Cl83 and Si79–Cl84 formed"}, {"state": "the path's end", "is": "a minimum", "energy_eV": -3.56, "lengths_Å": {"Mo82–Cl85": 4.07, "Cl85–Si77": 2.14}, "bonded_neighbours_Å": {"Si77": "Cl85 2.14, Co69 2.22, Co72 2.23, Co68 2.31, Si60 2.50, Si59 2.56, Si56 2.61", "Mo82": "Cl86 2.29, Cl83 2.47, Cl84 2.49, Cl87 2.62, Si73 2.47", "Cl85": "Si77 2.14, Co68 2.42"}, "bader_charges_e": {"Si77": 0.95, "Mo82": 1.24, "Cl85": -0.68, "sum over the atoms from the gas": -1.99}, "moments_muB": {"cell": 1.95, "Si77": 0.0, "Mo82": 1.81, "Cl85": 0.0}, "work_function_eV": 5.24, "dipole_e_Å": -0.05, "other_bonds_since_the_reactants": "Co68–Cl85, Si73–Mo82, Si74–Cl83, Si79–Cl84 and Si81–Cl87 formed"}], "vibrations_at_its_top": {"method": "r²SCAN+rVV10, harmonic, with imaginary wavenumbers written as negative", "moving_atoms": "Cl5MoSi4", "zero_point_energy_less_the_reactants_eV": 0.04, "wavenumbers_per_cm": [439, 404, 379, 366, 354, 350, 340, 322, 310, 304, 302, 293, 270, 255, 235, 221, 196, 185, 167, 151, 127, 119, 110, 105, 103, 90, 65, 57, 51, -31]}, "positions_Å": {"the saddle": "Si56 5.65 1.11 12.13; Si59 9.37 1.10 12.13; Si60 7.49 4.37 12.05; Co64 5.60 -3.26 13.12; Co68 7.53 0.00 13.04; Co69 5.63 3.27 12.77; Co72 9.37 3.27 12.89; Si73 5.58 -1.00 13.45; Si74 3.75 2.18 13.52; Si77 7.49 2.29 13.50; Si79 1.86 -1.06 13.53; Mo82 4.48 -0.43 15.58; Cl83 3.91 1.98 15.74; Cl84 2.17 -1.08 15.76; Cl85 7.43 1.02 15.27; Cl86 5.41 -0.36 17.69; Cl87 5.19 -2.84 15.45", "the path's end": "Si56 5.62 1.07 12.18; Si59 9.34 1.13 12.13; Si60 7.48 4.38 12.11; Co68 7.51 0.02 13.06; Co69 5.62 3.26 12.85; Co72 9.38 3.32 12.82; Si73 5.60 -1.12 13.52; Si74 3.77 2.13 13.62; Si77 7.52 2.30 13.49; Si79 1.83 -1.06 13.45; Si81 9.37 5.48 13.46; Mo82 4.10 -1.00 15.47; Cl83 4.05 1.45 15.80; Cl84 1.62 -1.00 15.67; Cl85 7.59 1.08 15.24; Cl86 5.82 -1.24 16.96; Cl87 3.82 -3.60 15.59"}}], "rates": {"about": "Rates are by transition-state theory, from each named method's energies on r²SCAN+rVV10's structures, with a value for each temperature. The spread is the range of the methods' logarithms. rev-vdW-DF2 and optB88-vdW are close kin, so their agreement shows little. Gases are ideal, with their translation, rigid rotation, symmetry number and spin. Calculated vibrations are r²SCAN+rVV10's harmonic ones, of the whole molecule and of the surface's light atoms that it engages. A small imaginary one counts as real, and any under 50 cm⁻¹ is raised to that. Every site is taken to cover 0.2 nm², to match the calculated one, to ignore its neighbours and to trap each molecule that strikes it while it's empty. Desorption follows from that by detailed balance. “At once” marks a constant over kT/h, about 10¹³ s⁻¹, where this theory fails and no spread is given. A reaction's rate is how fast an unreacted site is converted for good, if that were its only reaction. A product can fall back until its by-product leaves, or until a further step uses it up, which is assumed to take a second. Only the time that a site spends unreacted is counted, so a rate can exceed that step's. The rate includes the wait for a molecule, so it can't exceed the collisions, and methods that all reach that limit may still differ on the barrier. Tunnelling, other conformers and a weakly bound molecule's free gliding are left out, so the spread isn't the whole error. These are single steps on an ideal face, and not rates of growth.", "celsius": [150, 250, 350, 450], "gas_pressure_Pa": 10, "log10_collisions_with_a_site_per_second": [4.2, 4.1, 4.1, 4.1], "the_whole_molecule": {"vibrations": "calculated", "entropy_of_adsorption_J_per_mol_K_at_250_C_and_1_bar": -200, "desorption": {"log10_prefactor_per_second_at_250_C": 18.4, "arrhenius_activation_energy_eV_at_250_C": {"r²SCAN+rVV10": 3.26, "rev-vdW-DF2": 2.31, "optB88-vdW": 2.22}, "log10_rate_constant_per_second": {"r²SCAN+rVV10": [-20.5, -13.0, -8.0, -4.4], "rev-vdW-DF2": [-9.2, -3.9, -0.3, 2.2], "optB88-vdW": [-8.0, -3.0, 0.5, 2.9], "spread": [12.5, 10.0, 8.5, 7.3]}}, "log10_share_of_sites_taken_if_it_did_not_react": {"r²SCAN+rVV10": [0.0, 0.0, 0.0, 0.0], "rev-vdW-DF2": [0.0, 0.0, 0.0, 0.0], "optB88-vdW": [0.0, 0.0, 0.0, 0.0], "spread": [0.0, 0.0, 0.0, 0.0]}}, "reactions": [{"equation": "MoCl₅ → MoCl₄* + Cl*", "note": "By r²SCAN+rVV10 at 150 °C its product mostly falls back, so its rate rests on the assumed further step, and would be higher if that is quicker, as when its parts move apart on the metal or one of them desorbs.", "vibrations": "calculated", "over_its_transition_state_from_the_bound_molecule": {"log10_prefactor_per_second_at_250_C": 12.5, "arrhenius_activation_energy_eV_at_250_C": {"r²SCAN+rVV10": 0.12, "rev-vdW-DF2": 0.06, "optB88-vdW": 0.05}, "log10_rate_constant_per_second": {"r²SCAN+rVV10": [11.0, 11.3, 11.5, 11.6], "rev-vdW-DF2": [11.7, 11.9, 11.9, 12.0], "optB88-vdW": [11.9, 12.0, 12.1, 12.1], "spread": [0.9, 0.7, 0.6, 0.5]}}, "log10_reverse_rate_constant_per_second": {"r²SCAN+rVV10": [9.0, 9.7, 10.1, 10.5], "rev-vdW-DF2": [9.3, 10.0, 10.4, 10.7], "optB88-vdW": [9.2, 9.9, 10.3, 10.6], "spread": [0.3, 0.3, 0.3, 0.2]}, "log10_rate_of_first_reaching_its_product_per_site_per_second": {"r²SCAN+rVV10": [4.2, 4.1, 4.1, 4.1], "rev-vdW-DF2": [4.2, 4.1, 4.1, 4.1], "optB88-vdW": [4.2, 4.1, 4.1, 4.1], "spread": [0.0, 0.0, 0.0, 0.0]}, "log10_rate_per_site_per_second": {"r²SCAN+rVV10": [2.0, 1.6, 1.4, 1.2], "rev-vdW-DF2": [2.3, 1.9, 1.6, 1.3], "optB88-vdW": [2.6, 2.1, 1.8, 1.5], "spread": [0.6, 0.5, 0.4, 0.3]}}]}, "notes_on_the_results": {"doubts": ["The search for poses also met a reacted state (MoCl₅ → MoCl₃* + Cl* + Cl*) at about -4.9 eV in r²SCAN+rVV10, below the bound molecule and every product on the surface that is given. No path to it is given, so the molecule may be held more firmly than these values and rates suggest."]}, "run_times": ["placing of the adsorbate's starts, by geometry alone: 3 s on 4 vCPUs (AMD EPYC).", "relaxations with a learned potential, and not DFT, 2 runs (87 atoms): 2 to 21 s each on one shared H100.", "anneals by molecular dynamics, and relaxations with a learned potential, and not DFT, 2 runs (87 atoms): 40 to 41 s each on one shared H100.", "search for poses with the learned potential PET-MAD-S 1.6.0 and D3 (87 atoms): 1,058 s on 16 vCPUs (AMD EPYC).", "r²SCAN+rVV10 relaxation in our DFT code, with the learned potential PET-MAD choosing the steps, 7 runs (81 to 87 atoms): 281 to 4,727 s each on 16 vCPUs (AMD EPYC, Intel Xeon).", "r²SCAN+rVV10 single point in our DFT code, with a search for lower electronic states, 5 runs (81 to 87 atoms): 366 to 903 s each on 16 vCPUs (AMD EPYC, Intel Xeon).", "r²SCAN+rVV10 relaxation of a molecule in our DFT code, with the learned potential PET-MAD choosing the steps (6 atoms): 102 s on 8 vCPUs (AMD EPYC).", "r²SCAN+rVV10 single point of a molecule in our DFT code, with a search for lower electronic states (6 atoms): 49 s on 8 vCPUs (AMD EPYC).", "search for the step's paths with the learned potential PET-MAD and D3(BJ) (87 atoms): 3,387 s on 16 vCPUs (AMD EPYC).", "r²SCAN+rVV10 search for saddles and their ends in our DFT code, with the learned potential PET-MAD choosing the steps (87 atoms): 37,283 s on 32 vCPUs (Intel Xeon).", "rev-vdW-DF2 single point of a molecule in our DFT code, with a search for lower electronic states (6 atoms): 35 s on 8 vCPUs (AMD EPYC).", "optB88-vdW single point of a molecule in our DFT code, with a search for lower electronic states (6 atoms): 52 s on 8 vCPUs (AMD EPYC).", "RPBE single point of a molecule in our DFT code, with a search for lower electronic states (6 atoms): 34 s on 8 vCPUs (Intel Xeon).", "rev-vdW-DF2 single point in our DFT code, with a search for lower electronic states, 2 runs (81 to 87 atoms): 187 to 314 s each on 16 vCPUs (AMD EPYC).", "optB88-vdW single point in our DFT code, with a search for lower electronic states, 2 runs (81 to 87 atoms): 238 to 328 s each on 16 vCPUs (AMD EPYC, Intel Xeon).", "RPBE single point in our DFT code, with a search for lower electronic states, 2 runs (81 to 87 atoms): 225 to 517 s each on 16 vCPUs (Intel Xeon).", "rev-vdW-DF2 single points on 3 structures in our DFT code, with a search for lower electronic states (87 atoms): 2,231 s on 16 vCPUs (Intel Xeon).", "optB88-vdW single points on 3 structures in our DFT code, with a search for lower electronic states (87 atoms): 1,273 s on 16 vCPUs (Intel Xeon).", "RPBE single points on 3 structures in our DFT code, with a search for lower electronic states (87 atoms): 645 s on 16 vCPUs (AMD EPYC).", "r²SCAN+rVV10 force constants by finite differences in our DFT code, 5 runs (81 to 87 atoms): 522 to 16,334 s each on 16 vCPUs (AMD EPYC, Intel Xeon).", "r²SCAN+rVV10 force constants by finite differences in our DFT code (6 atoms): 429 s on 8 vCPUs (AMD EPYC)."]}